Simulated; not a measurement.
{"formula": "BiB3O6", "space_group": "C2", "property": "the electronic permittivity and Born charges in a chosen functional, on the same structure", "method": {"name": "the electrons' response, starting from the crystal as relaxed in r²SCAN", "program": "our DFT code", "settings": {"functional": "pbesol"}, "run_in": "PBEsol", "as_run": ["Our DFT code calculated the response to a field by perturbation theory in PBEsol, on the structure from r²SCAN."], "by_quantity": ["birefringence: PBEsol, on the structure from r²SCAN, of the electrons alone, at long wavelengths; in size", "electronic permittivity: PBEsol, on the structure from r²SCAN", "refractive index: PBEsol, on the structure from r²SCAN, of the electrons alone, at long wavelengths"], "in_general": "Perturbation theory in the chosen functional, with no U, gives the electrons' response to a uniform field, with local fields and exchange and correlation. The structure and magnetic order stay the ground state's, so a difference between functionals is the electrons' alone. Against about 20 crystals' measurements, the mean permittivity in PBEsol was typically 10% high, in r²SCAN 4% high and in HSE06 2% off, more at narrow gaps. Our DFT code, or in a repeat VASP, gives the permittivity and the Born charges, and our own scripts impose the crystal's symmetry and the charges' sum rule, and take square roots for the indices."}, "notes": ["Our DFT code calculated the response to a field by perturbation theory in PBEsol, on the structure from r²SCAN."], "structure": {"cell": {"a": 7.09, "b": 5.077, "c": 6.545, "beta": 105.25}, "sites": [["Bi", "2a", 0, 0, 0], ["B", "2b", 0, 0.7144, 0.5], ["B", "4c", 0.2485, 0.5585, 0.3052], ["O", "4c", 0.0927, 0.8894, 0.6829], ["O", "4c", 0.1477, 0.5486, 0.4519], ["O", "4c", 0.2084, 0.7034, 0.1227]], "relaxed_in": "r²SCAN", "starting_structure": "a measured one from the Crystallography Open Database"}, "values": {"electronic_permittivity_in_PBEsol": 3.54, "refractive_index_in_PBEsol": 1.88, "birefringence_in_PBEsol": 0.196}, "notes_on_the_results": {"notes": ["Electronic permittivity ε∞, with the ions held: 3.26 along b, and from 3.34 to 4.01 in the plane of a and c, with a mean of 3.54. Well below the gap and above the vibrations, the mean gives a refractive index of 1.880, and the birefringence is 0.196.", "Born charges in e, as means over directions: Bi +4.10 (principal values +3.45, +3.57 and +5.27), B1 +2.82 (principal values +2.56, +2.74 and +3.18), B2 +2.19 (principal values +0.86, +2.68 and +3.03), O1 −1.99 (principal values −2.87, −2.31 and −0.80), O2 −1.74 (principal values −3.03, −1.31 and −0.89), O3 −1.91 (principal values −3.22, −1.82 and −0.70)."]}, "run_times": {"this_calculation": ["Our DFT code, PBEsol single point (10 atoms, 96 k-points): 2 s on 4 vCPUs (AMD EPYC).", "Our DFT code, PBEsol DFPT permittivity and Born charges with their ground state (10 atoms, 96 k-points, 256-point k-mesh for the field's response in a reduced basis): 18 s on 16 vCPUs (AMD EPYC).", "Together these used 4.9 vCPU-minutes."]}}